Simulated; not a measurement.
{"formula": "BaIn6Sn", "space_group": "P4/mmm", "property": "relaxed structure and formation energy", "method": {"name": "r²SCAN", "program": "dft", "known_error": "On alloys and other crystals with few anions or none in our tests, it missed measured formation enthalpies by 0.05 eV per atom and volumes by 1.5% on average. Its competing phases and elements may have used any of our builds. Put on one zero, their energies agreed within 0.13 meV per atom in nine of ten, but about one magnetic run in fifty ended in another state."}, "notes": ["A learned potential took the relaxation's first steps, and DFT finished it. No distortion of lower symmetry was looked for, except any that an order of spins or orbitals brings, so the crystal may be unstable against one.", "The values with spin–orbit coupling rest on a further run, with no atom moved. All the others leave it out.", "The hull is built from a list of measured and predicted phases of these elements, in the same method. Most of those were relaxed by a learned potential and then loosely by DFT, which in a few left the potential's cell as it was.", "The states at the Fermi level are averaged over about 0.1 eV.", "A label such as In1 counts that element's sites, in the structure's order.", "The formation energy is relative to bcc Ba, tetragonal In and grey Sn.", "Our list of phases has no other structure of this formula, so none was compared.", "r²SCAN puts grey tin, the reference for Sn, about 0.1 eV per atom too far below white tin, the metal (against the real difference in Mehl et al., arXiv:2010.07168). So a metal's formation energy can be about 0.1 eV too high for each Sn atom, as our fit to measured intermetallics also finds, with a wide scatter. That changes its energy above the hull only where elemental Sn is a competing phase."], "structure": {"cell": {"a": 5.363, "c": 8.423}, "sites": [["Ba", "1a", 0, 0, 0], ["In", "2h", 0.5, 0.5, 0.1684], ["In", "4i", 0, 0.5, 0.3206], ["Sn", "1b", 0, 0, 0.5]], "relaxed_in": "r²SCAN", "before_relaxation": {"source": "a calculated one from the Alexandria database", "space_group": "P4/mmm", "cell": {"a": 5.426, "c": 8.464}, "sites": [["Ba", "1a", 0, 0, 0], ["In", "2h", 0.5, 0.5, 0.1685], ["In", "4i", 0, 0.5, 0.3204], ["Sn", "1b", 0, 0, 0.5]]}}, "values": {"formation_energy_eV_per_atom": -0.296, "energy_above_hull_meV_per_atom": 28, "cohesive_energy_eV_per_atom": 2.76, "band_gap_eV": 0.0, "states_at_fermi_level_per_eV_per_atom": 0.39, "unenhanced_sommerfeld_coefficient_mJ_per_K2_per_mol_of_atoms": 0.92, "density_g_per_cm3": 6.48, "volume_Å3_per_atom": 30.28, "magnetic_order": "none", "formation_energy_with_spin_orbit_eV_per_atom": -0.3, "band_gap_with_spin_orbit_eV": 0.0, "states_at_fermi_level_with_spin_orbit_per_eV_per_atom": 0.38, "dimensions_of_bonding": 3, "is_polar": false, "nearest_neighbours_Å": {"In–In": 2.84, "In–Sn": 3.08, "Ba–In": 3.81}, "neighbours": {"Ba": "16 In (8 at 3.81 and 8 at 4.05 Å)", "In1": "5 In (1 at 2.84 and 4 at 2.97 Å) and 4 Ba at 4.05 Å", "In2": "3 In (2 at 2.97 and 1 at 3.02 Å), 2 Sn at 3.08 Å and 2 Ba at 3.81 Å [4 more In at 3.79 Å]", "Sn": "8 In at 3.08 Å [distorted cube]"}, "lowest_mixture_of_other_formulas": [{"formula": "BaIn7", "space_group": "P4/mmm", "share_of_atoms": 0.667, "formation_energy_eV_per_atom": -0.326, "structure_is_by_analogy": true}, {"formula": "BaIn4", "space_group": "I4/mmm", "share_of_atoms": 0.208, "formation_energy_eV_per_atom": -0.513, "structure_is_from": "the Materials Project"}, {"formula": "Sn", "share_of_atoms": 0.125}], "energy_above_that_mixture_meV_per_atom": 28}, "notes_on_the_results": {"notes": ["The relaxed crystal is itself among the listed phases, one from Alexandria.", "No moments survive from a start with parallel spins."]}, "run_times": {"relaxation_and_ground_state": ["The learned potential PET-MAD, first guess at the structure, which DFT may not use (8 atoms): 35 s on 4 vCPUs (AMD EPYC).", "r²SCAN single point, 4 runs (8 atoms): from 7 s (150 k-points, light settings) to 16 s (384 k-points) on 4 vCPUs (AMD EPYC), summing to 44 s.", "r²SCAN relaxation (8 atoms, 150 k-points, 5 steps): 17 s on 4 vCPUs (AMD EPYC).", "r²SCAN single point with band energies (8 atoms, 192 k-points, bands at 108 k-points): 11 s on 16 vCPUs (AMD EPYC).", "r²SCAN single point with density of states (8 atoms, 72 k-points, 576-point k-mesh for the density of states): 15 s on 4 vCPUs (AMD EPYC).", "r²SCAN+SOC single point with density of states (8 atoms, 72 k-points, 576-point k-mesh for the density of states): 24 s on 16 vCPUs (AMD EPYC).", "Together these used 17 vCPU-minutes."]}}